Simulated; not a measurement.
{"series": "on bare MgO(100): MCl₄ dissociates at its bond to Cl", "what_changes": "the central atom M", "about": "These values are gathered from the members' own records, and the series may have further members that aren't given here. A pair of members is compared in the methods that have both. The methods disagree on it if two put it in opposite orders, each by more than any stated margin, and it's otherwise too close to tell if one is within that margin. Signs are counted likewise. A percentage is null where the mean size is within the margin. Agreement between methods doesn't show that they're right.", "quantities": [{"quantity": "the adsorption energy, in eV", "methods_and_checks": ["Plane-wave PAW DFT on slabs in the DFT code, with no zero-point terms. A learned potential proposed the structures, r²SCAN+rVV10 converged them, and any other method is a single point on those. This sort of step missed our check against measurements. Against 2 measured activation energies of water's and methanol's sticking on Si(001), with zero-point terms added, r²SCAN+rVV10 was off by 0.45 eV on average (123% of their mean size), and too low in each. On the same structures the error was 0.27 eV (74%) in HSE06-D3(BJ), 0.33 eV (92%) in rev-vdW-DF2, 0.15 eV (40%) in RPBE. An apparent activation energy of sticking is only a rough measure of the saddle's energy from the gas. No precursor was checked. RPBE has no dispersion term, so can put a state that dispersion binds, as it does a large adsorbed molecule, far too high. The methods' agreement is therefore also counted without it."], "members": [{"member": "Hf", "note": "Its own record lists a doubt. In its adsorbed state a bond of the surface's own has already changed.", "r²SCAN+rVV10": -2.46, "HSE06-D3(BJ)": -2.95, "rev-vdW-DF2": -2.04, "RPBE": -0.81, "ωB97M-V": -2.57}, {"member": "Ti", "note": "In its adsorbed state a bond of the surface's own has already changed.", "r²SCAN+rVV10": -2.31, "HSE06-D3(BJ)": -2.84, "rev-vdW-DF2": -1.89, "RPBE": -0.7, "ωB97M-V": -2.41}], "agreement": {"margin": 0.03, "all methods but RPBE": {"on_each_member's_sign": {"agree": 2, "disagree": 0}, "on_each_pair's_order": {"agree": 1, "disagree": 0}}, "all methods": {"on_each_member's_sign": {"agree": 2, "disagree": 0}, "on_each_pair's_order": {"agree": 1, "disagree": 0}}, "HSE06-D3(BJ) against r²SCAN+rVV10": {"on_each_member's_sign": {"agree": 2, "disagree": 0}, "on_each_pair's_order": {"agree": 1, "disagree": 0}, "mean_difference": -0.51, "mean_absolute_difference_as_percent_of_the_mean_size": 21.4, "mean_absolute_difference_in_changes_between_members_as_percent_of_their_mean_size": 26.7}, "rev-vdW-DF2 against r²SCAN+rVV10": {"on_each_member's_sign": {"agree": 2, "disagree": 0}, "on_each_pair's_order": {"agree": 1, "disagree": 0}, "mean_difference": 0.42, "mean_absolute_difference_as_percent_of_the_mean_size": 17.6, "mean_absolute_difference_in_changes_between_members_as_percent_of_their_mean_size": 0.0}, "ωB97M-V against r²SCAN+rVV10": {"on_each_member's_sign": {"agree": 2, "disagree": 0}, "on_each_pair's_order": {"agree": 1, "disagree": 0}, "mean_difference": -0.105, "mean_absolute_difference_as_percent_of_the_mean_size": 4.4, "mean_absolute_difference_in_changes_between_members_as_percent_of_their_mean_size": 6.7}, "RPBE against r²SCAN+rVV10": {"on_each_member's_sign": {"agree": 2, "disagree": 0}, "on_each_pair's_order": {"agree": 1, "disagree": 0}, "mean_difference": 1.63, "mean_absolute_difference_as_percent_of_the_mean_size": 68.3, "mean_absolute_difference_in_changes_between_members_as_percent_of_their_mean_size": 26.7}}}]}